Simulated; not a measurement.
{"formula": "Sr2FeGaO5", "space_group": "Cmc2_1", "property": "electronic permittivity and Born charges", "method": {"name": "HSE06 perturbation theory, with the ions held, on the structure from r²SCAN+U (U = 2.5 eV on Fe), in its magnetic order and averaged over that order's domains", "program": "dft", "known_error": "In our tests of HSE06 on 15 magnetic insulators, beside four in which it gave no value or didn't finish, the electronic permittivity was typically 6% from the measured one, and no crystal's mean error was much over 10%, except in two compounds of Eu, whose values were 20 and 51% too high."}, "notes": ["The indices and the reflectance, at normal incidence, hold well below the gap and above the vibrations, and the polarisability is by Clausius and Mossotti's relation. A single permittivity is a mean over directions, and the single index and the reflectance follow from the mean electronic permittivity. The principal indices are listed lowest first, and the birefringence is their spread.", "Tensors have x along a and y in the plane of a and b, and a Born tensor is that of the atom at its site's listed position, with a row for each direction of the field. An element's sites are numbered in the structure's order.", "The structure's stability wasn't tested in HSE06.", "The remaining notes are on the crystal's structure and ground state.", "In our tests on oxides, the gap in r²SCAN with a U missed measured ones by 0.5 eV on average, and was about as often too wide as too narrow.", "r²SCAN+U can choose the wrong magnetic order, or give one to a crystal that really has none."], "structure": {"cell": {"a": 3.233, "b": 14.272, "c": 10.26}, "sites": [["Sr", "4a", 0, 0.1103, 0], ["Sr", "4a", 0, 0.1336, 0.3745], ["Fe", "4a", 0, 0.2206, 0.6579], ["Ga", "4a", 0, 0.4431, 0.2305], ["O", "4a", 0, 0.0518, 0.6397], ["O", "4a", 0, 0.2866, 0.0359], ["O", "4a", 0, 0.3159, 0.29], ["O", "4a", 0, 0.3504, 0.6803], ["O", "4a", 0, 0.4995, 0.8883]], "relaxed_in": "r²SCAN+U (U = 2.5 eV on Fe)", "starting_structure": "a calculated one from the Alexandria database"}, "values": {"electronic_permittivity": 3.85, "refractive_index": 1.96, "principal_refractive_indices": [1.881, 1.953, 2.045], "birefringence": 0.163, "reflectance_below_the_gap": 0.105, "electronic_polarisability_Å3_per_formula_unit": 13.8, "electronic_permittivity_tensor": [[4.18, 0, 0], [0, 3.82, 0], [0, 0, 3.54]], "born_charges_e": [{"site": "Sr1", "mean": 2.52, "tensor": [[2.31, 0, 0], [0, 2.57, 0.37], [0, 0.35, 2.68]]}, {"site": "Sr2", "mean": 2.56, "tensor": [[2.44, 0, 0], [0, 2.56, -0.16], [0, 0.07, 2.69]]}, {"site": "Fe", "mean": 3.21, "tensor": [[4.34, 0, 0], [0, 3.0, -0.06], [0, -0.1, 2.3]]}, {"site": "Ga", "mean": 2.73, "tensor": [[2.94, 0, 0], [0, 2.95, 0.17], [0, 0.3, 2.29]]}, {"site": "O1", "mean": -2.14, "tensor": [[-2.5, 0, 0], [0, -2.25, -0.14], [0, -0.04, -1.65]]}, {"site": "O2", "mean": -2.34, "tensor": [[-3.18, 0, 0], [0, -1.56, 0.13], [0, 0.06, -2.28]]}, {"site": "O3", "mean": -2.21, "tensor": [[-2.49, 0, 0], [0, -2.12, -0.13], [0, -0.21, -2.02]]}, {"site": "O4", "mean": -2.17, "tensor": [[-1.85, 0, 0], [0, -2.65, -0.07], [0, -0.13, -2.01]]}, {"site": "O5", "mean": -2.16, "tensor": [[-2.0, 0, 0], [0, -2.48, 0.06], [0, 0.1, -1.99]]}]}, "ground_state": {"method": "r²SCAN+U", "program": "dft", "energy_above_hull_meV_per_atom": 74, "magnetic_order": "antiferromagnetic"}, "run_times": {"this_property": ["HSE06 single point (36 atoms, 12 k-points, spin-polarised): 86 s on 16 vCPUs (Intel Xeon).", "HSE06 DFPT permittivity and Born charges with their ground state (36 atoms, 12 k-points, further k-points of its own for the field's response, spin-polarised): 5.5 min on 32 vCPUs (AMD EPYC).", "Together these used 3.3 vCPU-hours."]}}